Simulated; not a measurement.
{"formula": "Mo4Rh3Ir2", "space_group": "C2/m", "property": "orbital make-up of the electronic states", "method": {"name": "r²SCAN, with Löwdin's projections of the states", "program": "our DFT code", "known_error": "In our tests on 61 crystals, our DFT code and VASP agreed within 0.05 eV on a centre and 1 point on a share nine times in ten, but another choice of orbitals often changes a share by 10 to 60% of itself, and typically moves a centre by 0.1 eV, or by 0.3 for an early metal's d and 0.7 for a metal's p."}, "notes": ["Our DFT code projects the states on free atoms' orbitals, made orthogonal by Löwdin's method, and our own script averages over energy, so counts and shares are approximate.", "A shell's centre is the mean energy of the middle 80% of its filled states, over all its element's atoms, and its marks are the means around their 10% and 90% points. Its count includes its share of the bonds, so a formally empty shell has one too.", "Energies are from the Fermi level, and states are counted down to −12 eV, or −17 for Mo 4d. A shell may have gaps between its marks, so its centre is a mean and needn't be a level. Weight in a distant band can pull a mark far out, and the centre too.", "Densities of states are of both spins, and are converged to about 5%, except beside narrow peaks and in dips. Those at the Fermi level are averaged over about 0.1 eV, so beside a steep edge they take in its tail.", "The rest of the states lies in shells that aren't named, such as most elements' outer s, or in no orbital, as between the atoms. Most metals' empty p shells aren't projected on, so their neighbours' counts and shares take in part of that weight.", "These states are calculated without spin–orbit coupling, which would split Ir 5d."], "values": {"filled_shells": {"Mo 4d": {"electrons_per_atom": 5.1, "centre_eV": -2.97, "lower_mark_eV": -5.7, "upper_mark_eV": -0.6}, "Rh 4d": {"electrons_per_atom": 8.2, "centre_eV": -3.21, "lower_mark_eV": -5.5, "upper_mark_eV": -1.0}, "Ir 5d": {"electrons_per_atom": 7.8, "centre_eV": -3.61, "lower_mark_eV": -5.6, "upper_mark_eV": -1.1}}, "states_at_the_fermi_level_per_eV_per_atom": 0.67, "mean_states_per_eV_per_atom_in_ranges_from_the_fermi_level": {"−1.5 to 0 eV": 0.95, "−0.3 to 0 eV": 0.73, "0 to 0.3 eV": 0.73, "0 to 1.5 eV": 0.87}, "shares_at_the_fermi_level_percent": {"Mo 4d": 50, "Rh 4d": 25, "Ir 5d": 15, "the rest": 9}, "states_at_the_fermi_level_per_eV_per_atom_of_its_element": {"Mo 4d": 0.76, "Rh 4d": 0.5, "Ir 5d": 0.47}}, "structure": {"cell": {"a": 8.676, "b": 3.875, "c": 8.217, "beta": 108.54}, "sites": [["Mo", "4i", 0.0058, 0, 0.3326], ["Mo", "4i", 0.332, 0, 0.1076], ["Rh", "2a", 0, 0, 0], ["Rh", "4i", 0.3331, 0, 0.4424], ["Ir", "4i", 0.3333, 0, 0.7797]], "relaxed_in": "r²SCAN", "starting_structure": "a calculated one from the Alexandria database"}, "ground_state": {"method": "r²SCAN", "program": "our DFT code", "energy_above_hull_meV_per_atom": 74, "magnetic_order": "none"}, "notes_on_the_results": {"notes": ["Within 1.5 eV of the Fermi level the density of states, per eV and atom and averaged over about 0.1 eV, is highest (1.25) at −1.30 eV. Within 1.5 eV of the Fermi level it is lowest (0.67) at the Fermi level."]}, "run_times": {"this_property": ["Our DFT code, r²SCAN single point with density of states (9 atoms, 11×11×11 k-mesh, 19×19×19 k-mesh for the density of states): 71 s on 16 vCPUs (AMD EPYC)."]}}